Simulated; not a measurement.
{"material": "Al₃Sc(111) on TaSi₂(0001) (C40 structure)", "family": "metal films on silicides and a germanide", "design": {"metal": "Al3Sc(111)", "substrate": "TaSi2(0001)"}, "interface": "Al₃Sc(111) on TaSi₂(0001) (C40 structure)", "metal_structure": "L1₂", "model": "A clean film on a clean face, at 0 K. It is strained to a common cell with at least six of its atoms to a layer, and never to a smaller one or a multiple of that, even where the two lattices match, so it usually meets the face at many different sites. The work of adhesion is the work to part them, or twice the metal's surface energy if that is less. The contact angle follows from it by the Young–Dupré equation.", "method": "r²SCAN+rVV10 with PAW at 450 eV, in the DFT code. The learned potential PET-MAD searched for the face's reconstruction and the film's placing, and DFT relaxed the lowest that it found, with the ceramic's lower half held and the film's outer layers rigid. There is no dipole correction. Each material's crystal and surface energy, and an insulator's band edges, were calculated once beforehand, and aren't among this design's timed runs.", "check_against_measurements": {"summary": "No measurement of wetting was found for these crystals, so the values are unchecked. On insulating oxides and halides, the same method's changes were 0.73 J/m² off, against 0.84 for predicting none.", "properties": {}}, "known_limit": "The work to part is the strained film's, while the metal's surface energy is the unstrained one. The contact angle, the cap on the work of adhesion and any interface energy therefore mix the two, and may be biased where the strain changes the film's area by over 5%, as it does in this cell. The size of that bias wasn't calculated.", "warnings": ["The film is perfectly ordered, and none of its elements is let gather at a face. Its contact angle is only formal."], "work_of_adhesion_J_per_m2": 3.0, "work_to_part_J_per_m2": 3.37, "work_to_part_before_sides_relax_J_per_m2": 3.56, "work_to_part_by_PET_MAD_J_per_m2": 2.93, "given_back_as_sides_relax_J_per_m2": {"film": 0.08, "ceramic": 0.1}, "contact_angle_degrees": 0, "metal_surface_energy_J_per_m2": 1.5, "ceramic_surface_energy_mean_of_both_faces_J_per_m2": 2.76, "first_layer_above_highest_ceramic_atom_angstrom": 2.2, "first_layer_to_nearest_ceramic_atom": {"Al–Ta": {"least_angstrom": 2.77, "mean_angstrom": 2.81, "film_atoms": 9, "film_atoms_near_the_least": 9, "near_means_within_angstrom": 0.35}, "Al–Si": {"least_angstrom": 2.65, "mean_angstrom": 2.7, "film_atoms": 9, "film_atoms_near_the_least": 9, "near_means_within_angstrom": 0.35}, "Sc–Ta": {"least_angstrom": 3.0, "mean_angstrom": 3.01, "film_atoms": 3, "film_atoms_near_the_least": 3, "near_means_within_angstrom": 0.35}, "Sc–Si": {"least_angstrom": 2.77, "mean_angstrom": 2.8, "film_atoms": 3, "film_atoms_near_the_least": 3, "near_means_within_angstrom": 0.35}}, "in_the_top_angstrom_of_a_cell_of_the_bare_face": "2 Si and 1 Ta", "area_angstrom2": 78.7, "film_principal_strains": [-0.046, -0.046], "angle_as_laid_between_film_shortest_in_plane_bond_and_face_shortest_repeat_degrees": 30.0, "k_mesh": [3, 3, 1], "crystals": ["TaSi₂ is indexed in P6422, with a = 4.767 Å, c = 6.556 Å, as DFT relaxed it. It started from the Crystallography Open Database's entry 1532207, which PET-MAD relaxed first.", "Al₃Sc is indexed in Pm-3m, with a = 4.079 Å, as DFT relaxed it. It started from the Materials Project's entry mp-2121, which PET-MAD relaxed first."], "structure_relaxed_by_PET_MAD": {"cell_angstrom": [[9.533, 0.0, 0.0], [-4.767, 8.256, 0.0], [0.0, 0.0, 31.549]], "elements": ["Ta", "Ta", "Ta", "Ta", "Si", "Si", "Si", "Si", "Si", "Si", "Si", "Si", "Ta", "Ta", "Ta", "Ta", "Si", "Si", "Si", "Si", "Si", "Si", "Si", "Si", "Ta", "Ta", "Ta", "Ta", "Si", "Si", "Si", "Si", "Si", "Si", "Si", "Si", "Ta", "Ta", "Ta", "Ta", "Si", "Si", "Si", "Si", "Si", "Si", "Si", "Si", "Ta", "Ta", "Ta", "Ta", "Si", "Si", "Si", "Si", "Si", "Si", "Si", "Si", "Ta", "Ta", "Ta", "Ta", "Si", "Si", "Si", "Si", "Si", "Si", "Si", "Si", "Al", "Al", "Al", "Al", "Al", "Al", "Al", "Al", "Al", "Sc", "Sc", "Sc", "Al", "Al", "Al", "Al", "Al", "Al", "Al", "Al", "Al", "Sc", "Sc", "Sc", "Al", "Al", "Al", "Al", "Al", "Al", "Al", "Al", "Al", "Sc", "Sc", "Sc", "Al", "Al", "Al", "Al", "Al", "Al", "Al", "Al", "Al", "Sc", "Sc", "Sc"], "positions_angstrom": [[2.385, 0.001, 5.676], [0.001, 4.129, 5.676], [7.151, 0.001, 5.676], [4.768, 4.129, 5.676], [0.022, 1.412, 5.501], [-2.362, 5.54, 5.501], [4.788, 1.412, 5.501], [2.405, 5.54, 5.501], [2.365, 2.716, 5.5], [-0.019, 6.844, 5.5], [7.131, 2.716, 5.5], [4.748, 6.844, 5.5], [-1.191, 2.064, 7.782], [-3.574, 6.192, 7.782], [3.576, 2.064, 7.782], [1.192, 6.192, 7.782], [1.261, 3.483, 7.76], [-1.122, 7.611, 7.76], [6.027, 3.483, 7.76], [3.644, 7.611, 7.76], [1.124, 0.645, 7.76], [-1.26, 4.773, 7.76], [5.89, 0.645, 7.76], [3.507, 4.773, 7.76], [1.192, 2.064, 9.962], [-1.192, 6.192, 9.962], [5.958, 2.064, 9.962], [3.575, 6.192, 9.962], [3.632, 0.655, 9.962], [1.249, 4.783, 9.962], [8.399, 0.655, 9.962], [6.016, 4.783, 9.962], [-1.249, 3.473, 9.962], [-3.632, 7.601, 9.962], [3.518, 3.473, 9.962], [1.134, 7.601, 9.962], [2.377, 0.005, 12.155], [0.004, 4.119, 12.16], [7.148, -0.001, 12.143], [4.763, 4.123, 12.142], [0.008, 1.307, 12.159], [-2.376, 5.44, 12.145], [4.758, 1.319, 12.149], [2.389, 5.435, 12.142], [2.38, 2.812, 12.168], [-0.009, 6.945, 12.146], [7.157, 2.807, 12.148], [4.76, 6.943, 12.141], [-1.187, 2.067, 14.342], [-3.572, 6.218, 14.31], [3.58, 2.06, 14.365], [1.187, 6.164, 14.308], [1.251, 3.438, 14.397], [-1.142, 7.627, 14.327], [6.02, 3.472, 14.301], [3.637, 7.618, 14.32], [1.131, 0.685, 14.394], [-1.253, 4.776, 14.325], [5.908, 0.656, 14.302], [3.513, 4.754, 14.32], [1.172, 2.063, 16.656], [-1.219, 6.204, 16.423], [5.979, 2.061, 16.448], [3.551, 6.179, 16.417], [3.622, 0.663, 16.604], [1.124, 4.835, 16.59], [8.31, 0.636, 16.594], [5.95, 4.773, 16.443], [-1.219, 3.494, 16.599], [-3.633, 7.548, 16.595], [3.638, 3.463, 16.6], [1.186, 7.608, 16.445], [2.69, 13.113, 18.759], [12.218, 7.526, 18.754], [7.526, 10.321, 18.902], [9.904, 11.681, 18.794], [5.075, 14.481, 18.765], [5.071, 8.92, 18.878], [0.312, 14.414, 18.76], [9.902, 8.96, 18.792], [5.073, 11.721, 18.882], [2.762, 10.321, 18.97], [7.445, 13.01, 18.912], [7.445, 7.632, 18.918], [4.309, 10.319, 21.306], [9.074, 13.08, 21.282], [9.074, 7.558, 21.283], [11.441, 8.939, 21.297], [6.688, 11.698, 21.307], [1.92, 14.438, 21.272], [1.907, 11.701, 21.297], [6.687, 14.457, 21.271], [6.687, 8.944, 21.307], [4.303, 7.574, 21.279], [9.064, 10.319, 21.3], [4.302, 13.066, 21.283], [10.659, 10.32, 23.693], [5.892, 13.072, 23.693], [5.892, 7.568, 23.693], [3.509, 11.696, 23.693], [8.276, 14.448, 23.693], [8.276, 8.944, 23.693], [3.509, 8.944, 23.693], [8.276, 11.696, 23.693], [3.509, 14.448, 23.693], [1.126, 13.072, 23.693], [10.659, 7.568, 23.693], [5.892, 10.32, 23.693], [2.715, 13.072, 26.049], [12.248, 7.568, 26.049], [7.481, 10.32, 26.049], [9.865, 11.696, 26.049], [5.098, 14.448, 26.049], [5.098, 8.944, 26.049], [0.331, 14.448, 26.049], [9.865, 8.944, 26.049], [5.098, 11.696, 26.049], [2.715, 10.32, 26.049], [7.481, 13.072, 26.049], [7.481, 7.568, 26.049]]}, "structure_relaxed_by_DFT": {"cell_angstrom": [[9.533, 0.0, 0.0], [-4.767, 8.256, 0.0], [0.0, 0.0, 31.549]], "elements": ["Ta", "Ta", "Ta", "Ta", "Si", "Si", "Si", "Si", "Si", "Si", "Si", "Si", "Ta", "Ta", "Ta", "Ta", "Si", "Si", "Si", "Si", "Si", "Si", "Si", "Si", "Ta", "Ta", "Ta", "Ta", "Si", "Si", "Si", "Si", "Si", "Si", "Si", "Si", "Ta", "Ta", "Ta", "Ta", "Si", "Si", "Si", "Si", "Si", "Si", "Si", "Si", "Ta", "Ta", "Ta", "Ta", "Si", "Si", "Si", "Si", "Si", "Si", "Si", "Si", "Ta", "Ta", "Ta", "Ta", "Si", "Si", "Si", "Si", "Si", "Si", "Si", "Si", "Al", "Al", "Al", "Al", "Al", "Al", "Al", "Al", "Al", "Sc", "Sc", "Sc", "Al", "Al", "Al", "Al", "Al", "Al", "Al", "Al", "Al", "Sc", "Sc", "Sc", "Al", "Al", "Al", "Al", "Al", "Al", "Al", "Al", "Al", "Sc", "Sc", "Sc", "Al", "Al", "Al", "Al", "Al", "Al", "Al", "Al", "Al", "Sc", "Sc", "Sc"], "positions_angstrom": [[2.385, 0.001, 5.676], [0.001, 4.129, 5.676], [7.151, 0.001, 5.676], [4.768, 4.129, 5.676], [0.022, 1.412, 5.501], [-2.362, 5.54, 5.501], [4.788, 1.412, 5.501], [2.405, 5.54, 5.501], [2.365, 2.716, 5.5], [-0.019, 6.844, 5.5], [7.131, 2.716, 5.5], [4.748, 6.844, 5.5], [-1.191, 2.064, 7.782], [-3.574, 6.192, 7.782], [3.576, 2.064, 7.782], [1.192, 6.192, 7.782], [1.261, 3.483, 7.76], [-1.122, 7.611, 7.76], [6.027, 3.483, 7.76], [3.644, 7.611, 7.76], [1.124, 0.645, 7.76], [-1.26, 4.773, 7.76], [5.89, 0.645, 7.76], [3.507, 4.773, 7.76], [1.192, 2.064, 9.962], [-1.192, 6.192, 9.962], [5.958, 2.064, 9.962], [3.575, 6.192, 9.962], [3.632, 0.655, 9.962], [1.249, 4.783, 9.962], [8.399, 0.655, 9.962], [6.016, 4.783, 9.962], [-1.249, 3.473, 9.962], [-3.632, 7.601, 9.962], [3.518, 3.473, 9.962], [1.134, 7.601, 9.962], [2.373, 0.008, 12.15], [0.01, 4.117, 12.157], [7.151, -0.001, 12.136], [4.767, 4.123, 12.138], [0.003, 1.317, 12.167], [-2.374, 5.44, 12.147], [4.762, 1.318, 12.155], [2.389, 5.428, 12.145], [2.382, 2.804, 12.17], [-0.012, 6.95, 12.147], [7.156, 2.812, 12.148], [4.762, 6.946, 12.146], [-1.194, 2.061, 14.356], [-3.566, 6.213, 14.32], [3.6, 2.062, 14.38], [1.19, 6.172, 14.313], [1.262, 3.449, 14.401], [-1.136, 7.619, 14.32], [6.033, 3.484, 14.312], [3.651, 7.606, 14.319], [1.13, 0.668, 14.395], [-1.26, 4.775, 14.321], [5.901, 0.641, 14.314], [3.495, 4.767, 14.316], [1.162, 2.066, 16.646], [-1.246, 6.204, 16.411], [5.976, 2.058, 16.444], [3.534, 6.175, 16.414], [3.61, 0.66, 16.645], [1.086, 4.828, 16.628], [8.31, 0.639, 16.629], [5.911, 4.778, 16.486], [-1.224, 3.492, 16.634], [-3.657, 7.566, 16.628], [3.627, 3.444, 16.648], [1.179, 7.589, 16.483], [2.708, 13.122, 18.765], [12.238, 7.529, 18.747], [7.53, 10.325, 18.915], [9.924, 11.673, 18.807], [5.076, 14.494, 18.746], [5.101, 8.952, 18.911], [0.309, 14.416, 18.738], [9.917, 8.982, 18.811], [5.098, 11.704, 18.911], [2.802, 10.327, 18.99], [7.443, 13.0, 18.91], [7.445, 7.647, 18.92], [4.325, 10.327, 21.308], [9.079, 13.078, 21.27], [9.08, 7.577, 21.275], [11.459, 8.945, 21.293], [6.695, 11.699, 21.302], [1.927, 14.449, 21.262], [1.928, 11.708, 21.295], [6.694, 14.459, 21.258], [6.694, 8.953, 21.306], [4.314, 7.576, 21.258], [9.078, 10.328, 21.29], [4.316, 13.079, 21.257], [10.665, 10.325, 23.682], [5.898, 13.077, 23.682], [5.898, 7.573, 23.682], [3.515, 11.701, 23.682], [8.281, 14.453, 23.682], [8.281, 8.949, 23.682], [3.515, 8.949, 23.682], [8.281, 11.701, 23.682], [3.515, 14.453, 23.682], [1.131, 13.077, 23.682], [10.665, 7.573, 23.682], [5.898, 10.325, 23.682], [2.72, 13.077, 26.038], [12.254, 7.573, 26.038], [7.487, 10.325, 26.038], [9.87, 11.701, 26.038], [5.104, 14.453, 26.038], [5.104, 8.949, 26.038], [0.337, 14.453, 26.038], [9.87, 8.949, 26.038], [5.104, 11.701, 26.038], [2.72, 10.325, 26.038], [7.487, 13.077, 26.038], [7.487, 7.573, 26.038]]}, "work_of_adhesion_is_capped": "The calculated work to part is larger than the metal's own work of cohesion, so the work of adhesion is the latter. The work to part is the interface's, and a margin of under about 0.1 J/m² doesn't settle which would break first.", "run_times": ["search of a film's placings with PET-MAD (120 atoms): 79 s on 16 vCPUs (AMD EPYC).", "r²SCAN+rVV10 relaxation of a slab, 5 runs (48 to 120 atoms): 30 to 305 s each on 16 vCPUs (AMD EPYC, Intel Xeon)."]}